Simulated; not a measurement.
{"formula": "ScNbZn6", "space_group": "P4/mmm", "property": "optical response and colour of a metal", "method": {"name": "r²SCAN", "program": "dft", "known_error": "In our tests on 21 metals, its reflectance near 633 nm missed the measured one by 4 percentage points in the median, but by 19 to 28 in copper, TiN and AuAl₂, and in an earlier test by 38 in VN."}, "notes": ["The spectrum is that of independent particles, without local fields or spin–orbit coupling. The free electrons' damping isn't calculated, but taken as 0.1 eV. The transitions between bands are smeared by 0.1 eV, and their lifetimes, which would smooth peaks and dips, are left out.", "A reflectance is a flat surface's at normal incidence, and the colour is that of its mirror reflection in daylight. They and ε are means over polarisations. The film is free-standing and has that mean ε, and the sunlight is AM1.5G. The sphere is far smaller than the wavelength, and a value for a range is a mean over photon energy.", "The lowest plasmon is taken as the first energy at which ε₁ rises through zero with an ε₂ under 2, or under 5 if that zero is sharp. The strongest peak of energy loss can lie far higher. Over 8 eV ε₁ often grazes zero, so the plasmon can be many eV wide, and another zero could have counted. Its energy hasn't been tested against measurement."], "values": {"unscreened_plasma_energy_of_free_electrons_eV": 3.67, "least_unscreened_plasma_energy_over_polarisations_eV": 2.34, "polarisation_of_plasmon_and_onset": "across c", "lowest_plasmon_eV": 14.43, "interband_onset_eV": null, "reflectance_percent": {"450 nm": 42, "550 nm": 45, "633 nm": 57, "650 nm": 59}, "permittivity_at_633_nm": {"ε1": -5.7, "ε2": 14}, "interband_ε2": {"0.5 eV": 80, "0.75 eV": 57, "1 eV": 32, "1.25 eV": 29, "1.5 eV": 25, "2 eV": 13, "3 eV": 12, "5 eV": 15}, "plasmonic_quality_−ε1/ε2_at_633_nm": 0.42, "colour_CIELAB": {"L*": 74, "a*": 8, "b*": 6, "C*": 10}, "sunlight_absorbed_by_an_opaque_piece_percent": 43, "daylight_through_a_10_nm_film_percent": 38, "width_of_hyperbolic_range_eV": 0.0, "absorption_of_a_small_sphere_in_water_um2_per_um3": {"400 to 700 nm": 19, "700 to 1350 nm": 5.5}, "mean_interband_ε2_from_800_to_2500_nm": 42}, "structure": {"cell": {"a": 3.962, "c": 7.936}, "sites": [["Sc", "1a", 0, 0, 0], ["Nb", "1b", 0, 0, 0.5], ["Zn", "1c", 0.5, 0.5, 0], ["Zn", "1d", 0.5, 0.5, 0.5], ["Zn", "4i", 0, 0.5, 0.2578]], "relaxed_in": "r²SCAN", "starting_structure": "a calculated one from the Alexandria database"}, "ground_state": {"method": "r²SCAN", "program": "dft", "energy_above_hull_meV_per_atom": 58, "magnetic_order": "none"}, "notes_on_the_results": {"notes": ["The free electrons' plasma energy is 3.67 eV (4.2 across c and 2.3 along c). The plasmon is given for light polarised across c, where the crystal conducts best. That polarisation's ε₁ first rises through zero at 2.20 eV, but with an ε₂ of 9.9 that is too damped to count as a plasmon. The lowest zero that is sharp, or has little loss, is the plasmon at 14.43 eV.", "Up to 8 eV, the mean ε₂ of the transitions between bands has local peaks of 12 at 2.8 eV and 15 at 5.3 eV. For light polarised across c, the ε₂ of the transitions between bands is already over 1 at 0.3 eV, the lowest energy that is looked at, so no onset is given. A clear window, in which it stays under 1 just above the plasmon, is looked for only where the plasmon lies under 5 eV.", "At 633 nm, depending on the polarisation, it reflects 56% across c and 61% along c, a contrast of 5 points.", "The absorption of a small sphere of it in water has no strong, clear peak between 0.5 and 5 eV. The sphere's plasmon needs ε₁ near −3.5 and a small ε₂.", "From 2.21 eV to 2.60 eV, ε₁ is negative for one polarisation and positive for another, and that is the widest of several such stretches. But to count as hyperbolic it has to be larger in size than ε₂ in both, and no such range is 0.05 eV wide. Within that stretch it comes nearest at 2.40 eV, where ε is 3.0 + 9.9i across c and −3.0 + 9.7i along c."]}, "run_times": {"this_property": ["r²SCAN single point with independent-particle optics (8 atoms, 486 k-points, 99 bands, k·p interpolation between the k-points): 61 s on 4 vCPUs (AMD EPYC)."]}}